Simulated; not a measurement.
{"formula": "Sc4FeTe", "space_group": "C2/c", "property": "magnetic moments under pressure", "method": {"name": "r²SCAN, from cells of slightly less and more volume with the shape and atoms relaxed, at 0 K", "program": "dft", "known_error": "In our tests of r²SCAN on three strongly magnetic metals, the net moment's fall with pressure was within 12% of the measured one in two of them, but three times too small in YFe₂, and in 29 crystals whose d ln m/d ln V was 1 or more, another meta-GGA found no magnetic order in half, and typically differed by a factor of two in the rest."}, "notes": ["The values leave out spin–orbit coupling.", "The remaining notes are on the crystal's structure and ground state.", "r²SCAN can give a metal moments that are too large, or that the real one lacks, and can choose the wrong order."], "caution": "Some of these results are doubtful; see the notes after them.", "structure": {"cell": {"a": 8.124, "b": 12.135, "c": 5.671, "beta": 109.23}, "sites": [["Sc", "8f", 0.1027, 0.1714, 0.0557], ["Sc", "8f", 0.2261, 0.4215, 0.3844], ["Fe", "4e", 0, -0.0013, 0.25], ["Te", "4e", 0, 0.6212, 0.25]], "relaxed_in": "r²SCAN", "starting_structure": "a calculated one from the Alexandria database"}, "values": {"log_moment_slope_with_log_volume": 0.15, "hydrostatic_bulk_modulus_GPa": 59.4}, "ground_state": {"method": "r²SCAN", "program": "dft", "energy_above_hull_meV_per_atom": 84, "magnetic_order": "antiferromagnetic"}, "notes_on_the_results": {"notes": ["With 2% less and more volume (steps of 0.02 in ln V), and the shape and atoms relaxed, in the same magnetic order, the pressure changes by +1.24 and −1.13 GPa, which is a bulk modulus of 59.4 GPa. Each 1% of volume changes a by 0.27%, b by 0.21% and c by 0.41%, and the angles too.", "The integral of the spin density's size, which is 0.74 μB per atom, changes by −0.21% when squeezed and by +0.37% when stretched, so d ln m/d ln V is 0.15.", "Its elastic constants give a hydrostatic bulk modulus of 54.9 GPa instead, so the modulus and any slopes are rough."]}, "run_times": {"this_property": ["r²SCAN relaxation in a fixed cell, 7 runs (24 atoms, 180 k-points, spin-polarised): from 51 s (1 step) to 6.6 min (4 steps) on 16 vCPUs, summing to 23 min."]}}